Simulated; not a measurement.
{"formula": "K2AgP", "space_group": "Cmcm", "property": "large polarons", "method": {"name": "r²SCAN+rVV10, by Fröhlich's model and Feynman's solution of it, from the band masses, the Born charges and the vibrations at Γ, with the response to a field in r²SCAN", "program": "dft", "known_error": "In our tests on six simple semiconductors and halides, the electrons' coupling lay within 20% of the value that follows from measurements in five (listed by Devreese, arXiv:cond-mat/0004497) and was half of it in CuCl (whose measured phonon we took from memory), and holes, edges of d or f bands and compounds of Pb, Bi or Po weren't tested."}, "notes": ["Masses are in electron masses, at the polar phonons' energy from each band edge, and α is the Fröhlich coupling. The model leaves out short-range forces, which can trap a carrier whatever its α.", "Here k is in the reciprocal vectors of the cell that is given.", "The remaining notes are on the crystal's structure and ground state.", "The gap in r²SCAN+rVV10 is typically 20 to 30% too narrow, by our tests."], "caution": "Some of these results are doubtful; see the notes after them.", "values": {"electron_frohlich_coupling": 1.21, "electron_polaron_binding_meV": 28, "electron_polaron_mass_m_e": 0.49, "hole_frohlich_coupling": 2.62, "hole_polaron_binding_meV": 60, "hole_polaron_mass_m_e": 3.6, "mean_longitudinal_polar_phonon_meV": 22}, "structure": {"cell": {"a": 9.729, "b": 7.679, "c": 5.873}, "sites": [["K", "8g", 0.1704, 0.3605, 0.25], ["Ag", "4a", 0, 0, 0], ["P", "4c", 0, 0.7458, 0.25]], "relaxed_in": "r²SCAN+rVV10", "starting_structure": "a measured one from the Crystallography Open Database"}, "ground_state": {"method": "r²SCAN+rVV10", "program": "dft", "energy_above_hull_meV_per_atom": 0, "magnetic_order": "none"}, "notes_on_the_results": {"notes": ["ε∞ is 5.96 and ε₀ is 10.2, and 1/ε∞ − 1/ε₀, as a mean over directions, is 0.0704. The longitudinal polar modes that screen most lie between 12 and 39 meV. One mean stands for them only roughly.", "Electrons, at Γ: the conductivity mass is 0.38, and α uses ⟨√m⟩² = 0.44. Summed over the polar modes, α is 1.21, and with a mean phonon of 22 meV the length √(ħ/2mω) is 19.6 Å. The polaron is bound by 27.5 meV, and its mass is 0.49. With the band's anisotropy, the coupling is taken to add to the polaron's mass as α = 1.40 would in a round band. By direction and band, the masses run from about 0.19 to 0.93 or more, so one mass stands for them only roughly.", "Holes, at the zone-boundary point k = (1, 0, 0): the conductivity mass is 2.1, and α uses ⟨√m⟩² = 2.1. Summed over the polar modes, α is 2.62, and with a mean phonon of 22 meV the length √(ħ/2mω) is 9.0 Å. The polaron is bound by 60.1 meV, and its mass is 3.6. Another valley at a point near k = (0, 0, 0.01), 0.08 eV further from the gap, is left out.", "With so narrow a calculated gap, ε∞ and a light band's mass can be far off, and the polarons' values with them."]}, "run_times": {"this_property": ["r²SCAN+rVV10 finite-difference Γ-point phonons with their ground state (8 atoms, 72 k-points): 37 s on 16 vCPUs (AMD EPYC).", "r²SCAN DFPT permittivity and Born charges with their ground state (8 atoms, 72 k-points, further k-points of its own for the field's response): 33 s on 16 vCPUs (AMD EPYC).", "r²SCAN+rVV10 single point with band energies, 5 runs (8 atoms, 48 k-points): from 7 s (bands at 10 k-points) to 14 s (bands at 56 k-points) on 4 vCPUs (AMD EPYC), summing to 50 s.", "Together these used 22 vCPU-minutes."]}}